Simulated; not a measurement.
{"formula": "Ni21Zn2B20", "space_group": "I4/mmm", "property": "plasma frequency and Fermi velocity", "method": {"name": "r²SCAN", "program": "The DFT code and BoltzTraP2 26.3.1", "known_error": "In our tests on 28 metals, its plasma frequencies missed the measured ones by 13% in the median and were mostly too high, most of all in the magnets Fe and FeSn, at 1.7 and 2.6 times the measured."}, "notes": ["BoltzTraP2 interpolated the bands from 905 irreducible k-points. The sums over the Fermi surface are at 300 K, without spin–orbit coupling. The plasma frequency is Drude's, unscreened. All electrons are taken to have one mean free path λ, which isn't calculated. Correlations that make electrons heavier are left out."], "structure": {"cell": {"a": 7.139, "c": 14.147}, "sites": [["Ni", "2a", 0, 0, 0], ["Ni", "4d", 0, 0.5, 0.25], ["Ni", "4e", 0, 0, 0.3615], ["Ni", "8f", 0.25, 0.25, 0.25], ["Ni", "8j", 0.2403, 0.5, 0], ["Ni", "16n", 0, 0.2997, 0.1007], ["Zn", "4e", 0, 0, 0.1896], ["B", "8h", 0.2017, 0.2017, 0], ["B", "16m", 0.2065, 0.2065, 0.3942], ["B", "16n", 0, 0.3003, 0.3453]], "relaxed_in": "r²SCAN", "starting_structure": "a measured one from the Crystallography Open Database"}, "values": {"plasma_frequency_eV": 1.95, "rms_fermi_velocity_1e5_m_per_s": 2.15, "resistivity_times_mean_free_path_1e-16_ohm_m2": 30.2, "lowest_plasma_frequency_eV": 1.79, "highest_plasma_frequency_eV": 2.03, "resistivity_times_mean_free_path_along_best_axis_1e-16_ohm_m2": 28.3, "resistivity_times_mean_free_path_along_worst_axis_1e-16_ohm_m2": 34.7}, "ground_state": {"method": "r²SCAN", "program": "dft", "energy_above_hull_meV_per_atom": 0, "magnetic_order": "none"}, "notes_on_the_results": {"notes": ["The plasma frequency is 2.03 eV in the ab plane and 1.79 along c, with a root mean square of 1.95. On their own k-mesh, these sums have 0.26 states per eV and atom at the Fermi level.", "The resistivity times λ is 28.3 × 10⁻¹⁶ Ω m² in the ab plane and 34.7 along c, with a harmonic mean of 30.2."]}, "run_times": {"this_property": ["r²SCAN single point with band energies, 11 runs (43 atoms, 147 k-points): from 19 s (bands at 27 k-points) to 1.8 min (bands at 320 k-points) on 16 vCPUs (AMD EPYC), summing to 13 min.", "BoltzTraP2, band interpolation and Boltzmann transport, 5 runs (43 atoms): from 3 s (8 bands, 27 irreducible k-points) to 10 s (9 bands, 905 irreducible k-points) on 4 vCPUs (AMD EPYC), summing to 26 s.", "Together these used 3.6 vCPU-hours."]}}